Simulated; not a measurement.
{"formula": "Sc4Nb2In3N3", "space_group": "C2/c", "property": "Bader charges", "method": {"name": "r²SCAN, with Bader's analysis of the density", "program": "our DFT code", "known_error": "In our tests on over 100 crystals, our DFT code's and VASP's mean charges of an element differed by 0.01 e in the median, and by about 0.3 e at most, in perchlorates, where our DFT code's match a calculation with all the electrons."}, "notes": ["A Bader charge is not an oxidation state: in a salt it's usually smaller, and in an alloy it also counts how the atoms share the space.", "Our own script averages the atoms' charges, and gives any maximum of the density on a bond between two like atoms of a non-metal or metalloid to those atoms.", "Electrons between the atoms, as in an electride, count as an atom's unless the density has a maximum there."], "values": {"mean_charges_e": {"Sc": 1.58, "Nb": 1.07, "In": -0.93, "N": -1.9}, "mean_basin_volumes_Å3": {"Sc": 10.6, "Nb": 16.3, "In": 27.9, "N": 12.8}}, "structure": {"cell": {"a": 9.715, "b": 5.651, "c": 14.728, "beta": 102.52}, "sites": [["Sc", "8f", 0.1113, 0.0803, 0.0836], ["Sc", "8f", 0.221, 0.0849, 0.4164], ["Nb", "8f", 0.0581, 0.418, 0.9265], ["In", "4e", 0, 0.8942, 0.25], ["In", "8f", 0.1567, 0.4248, 0.2497], ["N", "4c", 0.25, 0.25, 0], ["N", "8f", 0.0848, 0.2446, 0.4999]], "relaxed_in": "r²SCAN", "starting_structure": "a calculated one from the Open Quantum Materials Database"}, "ground_state": {"method": "r²SCAN", "program": "our DFT code", "energy_above_hull_meV_per_atom": 47, "magnetic_order": "none"}, "run_times": {"this_property": ["Our DFT code, r²SCAN single point with Bader charges (24 atoms, 243 k-points): 18 s on 16 vCPUs (AMD EPYC)."]}}